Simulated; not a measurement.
{"formula": "CaFeRuSi2", "space_group": "I-4m2", "property": "orbital make-up of the electronic states", "method": {"name": "r²SCAN, with Löwdin's projections of the states", "program": "our DFT code", "known_error": "In our tests on 61 crystals, our DFT code and VASP agreed within 0.05 eV on a centre and 1 point on a share nine times in ten, but another choice of orbitals often changes a share by 10 to 60% of itself, and typically moves a centre by 0.1 eV, or by 0.3 for an early metal's d and 0.7 for a metal's p."}, "notes": ["Our DFT code projects the states on free atoms' orbitals, made orthogonal by Löwdin's method, and our own script averages over energy, so counts and shares are approximate.", "A shell's centre is the mean energy of the middle 80% of its filled states, over all its element's atoms, and its marks are the means around their 10% and 90% points. Its count includes its share of the bonds, so a formally empty shell has one too.", "Energies are from the Fermi level, and states are counted down to −12 eV, or −17 for Si 3p. A shell may have gaps between its marks, so its centre is a mean and needn't be a level. Weight in a distant band can pull a mark far out, and the centre too.", "Densities of states are of both spins, and are converged to about 5%, except beside narrow peaks and in dips. Those at the Fermi level are averaged over about 0.1 eV, so beside a steep edge they take in its tail.", "The rest of the states lies in shells that aren't named, such as most elements' outer s, or in no orbital, as between the atoms. Most metals' empty p shells aren't projected on, so their neighbours' counts and shares take in part of that weight.", "The empty d shell of Ca is projected on for the shares, and not for the counts.", "The d shell of Ca is wide enough to take in part of the neighbours' states, so its weight at the Fermi level can be too high.", "The remaining notes are on the crystal's structure and ground state.", "r²SCAN puts the magnetic metals Cr, Fe and Co too low in energy beside many of their compounds, so one that has been made can seem unstable, most of all where that element is among its competing phases.", "r²SCAN can give a metal moments that are too large, or that the real one lacks, and can choose the wrong order."], "values": {"filled_shells": {"Fe 3d": {"electrons_per_atom": 6.8, "centre_eV": -2.79, "lower_mark_eV": -4.6, "upper_mark_eV": -0.9}, "Ru 4d": {"electrons_per_atom": 7.6, "centre_eV": -2.79, "lower_mark_eV": -5.2, "upper_mark_eV": -0.9}, "Si 3p": {"electrons_per_atom": 3.2, "centre_eV": -3.43, "lower_mark_eV": -6.0, "upper_mark_eV": -1.1}}, "states_at_the_fermi_level_per_eV_per_atom": 0.39, "mean_states_per_eV_per_atom_in_ranges_from_the_fermi_level": {"−1.5 to 0 eV": 0.56, "−0.3 to 0 eV": 0.37, "0 to 0.3 eV": 0.44, "0 to 1.5 eV": 0.64}, "shares_at_the_fermi_level_percent": {"Fe 3d": 36, "Ru 4d": 28, "Si 3p": 16, "Ca 3d": 9, "the rest": 10}, "states_at_the_fermi_level_per_eV_per_atom_of_its_element": {"Ca 3d": 0.18, "Fe 3d": 0.7, "Ru 4d": 0.54, "Si 3p": 0.15}}, "structure": {"cell": {"a": 3.957, "c": 10.382}, "sites": [["Ca", "2a", 0, 0, 0], ["Fe", "2c", 0, 0.5, 0.25], ["Ru", "2d", 0, 0.5, 0.75], ["Si", "4e", 0, 0, 0.3777]], "relaxed_in": "r²SCAN", "starting_structure": "a calculated one from the Alexandria database"}, "ground_state": {"method": "r²SCAN", "program": "our DFT code", "energy_above_hull_meV_per_atom": 26, "magnetic_order": "ferromagnetic"}, "notes_on_the_results": {"notes": ["Within 1.5 eV of the Fermi level the density of states, per eV and atom and averaged over about 0.1 eV, is highest (0.97) at +0.50 eV. Within 1.5 eV of the Fermi level it is lowest (0.35) at −0.30 eV."]}, "run_times": {"this_property": ["Our DFT code, r²SCAN single point with density of states, 2 runs (5 atoms, 10×10×10 k-mesh, 18×18×18 k-mesh for the density of states, spin-polarised): 30 to 37 s each on 16 vCPUs (AMD EPYC).", "Of these, the runs added for the analysis of the shells (methods run: r²SCAN) used 8.0 vCPU-minutes.", "Of these, the runs added for the analysis of the Fermi level (methods run: r²SCAN) used 9.9 vCPU-minutes.", "A calculation may also rest on runs that weren't added for it."]}}